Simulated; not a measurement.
{"formula": "Pb4Zr3TiO12", "space_group": "P1", "property": "point defect", "of": {"defect": "Pb vacancy", "site": ["Pb", "1a", 0.2376, 0.5019, 0.7444]}, "method": {"name": "r²SCAN supercell at one k-point, searched from several starting structures in PBEsol, corrected for its size, and set against HSE06's band edges", "program": "VASP 6.6.1, with our DFT code for the band edges and the permittivity, and pydefect 0.10.1 for the correction", "known_error": "This sort of defect wasn't checked systematically, but donors' levels deeper than 0.1 eV were 0.4 eV from measured ones on average, and anion vacancies' 0.6 eV, and localised holes were up to 0.8 eV too deep; formation energies were 0.5 eV off for Schottky and Frenkel pairs, nearly all in halides, and a like calculation of neutral oxygen vacancies was 0.8 eV off."}, "notes": ["In such a compound of Pb and Ti, HSE06's gap may be too wide as well as too narrow, and the levels' depths err with it. The edges' error also passes into the formation energies of charged states, and of those with a shallow or localised carrier.", "The remaining notes are on the crystal's structure and ground state.", "In a wide-gap oxide of Ti, V, Nb, Ta, Mo or W, the gap in r²SCAN is typically 0 to 15% below the measured edge of absorption, by our tests.", "With spin–orbit coupling a gap in r²SCAN is usually too narrow, so it needn't be nearer the real one than the gap without."], "caution": "Some of these results are doubtful; see the notes after them.", "values": {"host_band_gap_eV": 3.97, "stable_charges": [0, -1, -2], "further_charges_may_be_stable": true, "transition_levels": [{"charges": "0/-1", "above_valence_band_eV": null, "below_conduction_band_eV": null}, {"charges": "-1/-2", "above_valence_band_eV": null, "below_conduction_band_eV": null}], "formation_energy_with_fermi_level_at_valence_band_top_eV": {"0": null, "-1": null, "-2": 4.0}, "formation_energy_with_fermi_level_in_mid_gap_eV": 0.03, "growth_for_these_energies": {"favours_the_defect": "most", "chemical_potentials_from_elements_at_0_K_eV": {"Pb": -1.4}, "in_equilibrium_with": ["the phases into which the crystal would decompose, in its place", "O₂ gas at 1000 K and 1 bar", "solid PbO from the Materials Project"]}, "opposite_growth": {"chemical_potentials_from_elements_at_0_K_eV": {"Pb": 0.0}, "in_equilibrium_with": ["the phases into which the crystal would decompose, in its place", "elemental Pb"], "adds_to_formation_energy_eV": 1.4}, "unpaired_electrons": {"-1": 1, "-2": 0}}, "structure": {"cell": {"a": 5.81, "b": 5.876, "c": 10.075, "alpha": 73.4, "beta": 90.15, "gamma": 60.12}, "sites": [["Pb", "1a", 0, 0, 0], ["Pb", "1a", 0.2376, 0.5019, 0.7444], ["Pb", "1a", 0.4798, 0.0087, 0.476], ["Pb", "1a", 0.7277, 0.5178, 0.2364], ["Zr", "1a", 0.1369, 0.6946, 0.3721], ["Zr", "1a", 0.6442, 0.6903, 0.8777], ["Zr", "1a", 0.892, 0.1885, 0.6255], ["Ti", "1a", 0.3901, 0.1994, 0.1219], ["O", "1a", 0.0122, 0.8871, 0.5159], ["O", "1a", 0.0321, 0.3847, 0.0228], ["O", "1a", 0.0361, 0.3901, 0.4848], ["O", "1a", 0.2971, 0.8864, 0.7402], ["O", "1a", 0.3059, 0.9024, 0.2602], ["O", "1a", 0.3111, 0.3876, 0.2541], ["O", "1a", 0.5038, 0.9061, 0.0148], ["O", "1a", 0.5144, 0.39, 0.5116], ["O", "1a", 0.5263, 0.3901, -0.0004], ["O", "1a", 0.7748, 0.9036, 0.2382], ["O", "1a", 0.8227, 0.8853, 0.7706], ["O", "1a", 0.82, 0.3858, 0.7708]], "relaxed_in": "r²SCAN", "starting_structure": "a calculated one from the Materials Project"}, "ground_state": {"method": "r²SCAN", "program": "our DFT code", "energy_above_hull_meV_per_atom": 35, "magnetic_order": "none"}, "notes_on_the_results": {"notes": ["Charges from +2 to −2 were calculated, in a supercell of 60 atoms whose images lie 10.1 Å apart. There, at one mean-value k-point, away from Γ, VASP relaxed 41 defect structures with PBEsol, and then, with r²SCAN, the best at each charge that the defect held. A relaxation stops, often at its first step in the second functional, once it is predicted to gain under 4 meV more in the first or 8 meV in the second, and that gain is counted. One that runs out of steps may have up to 50 meV left. The size correction (after Kumagai and Oba) uses a static permittivity of 36 to 136 by axis. Of three sites it is on the one that is lowest at a charge of −2, by 0.16 and 0.23 eV in PBEsol. Its other charges were started only there, and on another site its levels may differ. Of the four sites that Pb has, only three were calculated.", "Aligned by the mean electrostatic potential, HSE06's valence-band top lies 0.44 eV below r²SCAN's, and its conduction-band bottom 0.37 eV above r²SCAN's, whose gap is 3.17 eV with the supercell's settings. These values leave out spin–orbit coupling, which narrows the ground state's gap by 0.10 eV. Unless it is said below, a deep level stays put while those edges move, so its depth changes by that edge's shift.", "It isn't known whether the defect can turn positive.", "At a charge of −2, its 6 nearest O (at first 2.43 to 2.89 Å away) move about 0.2 Å outwards. At a charge of −1 the defect has the localised hole. 27% of its orbital is on one Pb, with 44% in all on four O nearby. The Pb's 3 bonds to O, of 2.42 to 2.49 Å, shorten by between 0.06 and 0.10 Å. At one O, the angle between its two bonds closes from 168° to 153°.", "These energies put the crystal 35 meV per atom above its competing phases of other formulas, so it is taken as level with them, which narrows the chemical potentials' range or fixes them.", "The following capture's numbers are only for information, and aren't settled, since the energy of one of its two charges isn't. At a charge of −1 the defect can capture an electron from the conduction-band bottom, which frees 3.67 eV. The atoms then move, by 3.9 amu^½ Å in mass-weighted distance, and give 0.84 eV to phonons, so the emission peaks at 2.82 eV. Of that relaxation, 0.31 eV is the correction for the cell's size, mostly for the ions' polarisation beyond it. The motion and its forces are only those within the cell. By the forces that set off that motion, the phonons' mean energy is 47 meV, and so the Huang–Rhys factor is 18. That makes the band 0.47 eV wide at half its height in the cold, and 0.55 eV at 300 K. The two states' parabolas cross 2.4 eV up, which is the classical barrier to capture without light. Any error in HSE06's gap passes into these energies.", "At a charge of +2 and 0 at least one starting structure didn't settle, or rearranged the whole cell, and is left out. At a charge of 0 or above, the vacancy's holes can bond the anions around it in many ways. So further starting structures brought those anions together, or moved one towards the empty site. The most promising new structures, if any, were also relaxed in r²SCAN, and count where it finds them clearly lower. A still lower one isn't ruled out.", "These further numbers aren't settled. A state at a charge of +2 isn't counted, since this method can't put a further, loosely held hole on the same footing as the trapped first one. If it is counted, then by r²SCAN's own states, at +2, +1, 0 and −2, without the trapped one, (+2/−2) lies 0.63 eV above the valence-band top.", "A hole traps itself beside it by 0.30 eV, and in the perfect crystal by perhaps 0.26 eV, so the defect hardly binds it, and the energy and levels at a charge of −1 aren't counted.", "These numbers aren't settled, and are only for information. With the Fermi level at the valence-band top, the formation energy came out at 3.69 eV or less at a charge of 0 and 3.69 eV at −1. A bound isn't a run's energy, but that of the next charge with a weakly bound carrier added. A localised carrier's energy is from an orbital of the distorted cell without it, and moves with its band edge from r²SCAN to HSE06. Counted from the valence-band top, the runs put the level (−1/−2) at 0.30 eV.", "O₂ is taken as no richer than at 1000 K and 1 bar, and all else is at 0 K. With the Fermi level less than 1.97 eV below the conduction-band bottom its energy is below zero, so it would form until it had pushed the Fermi level back.", "Another form of this crystal is 4 meV per atom lower, so this one may be unstable to a distortion that this supercell can't hold."]}, "run_times": {"this_property": ["Our DFT code, r²SCAN single point (20 atoms, 32 k-points): 38 s on 4 vCPUs (Intel Xeon).", "Our DFT code, HSE06 single point with band energies (20 atoms, 24 k-points, bands at 3 k-points): 2.1 min on 16 vCPUs (AMD EPYC).", "Our DFT code, r²SCAN single point with band energies (20 atoms, 75 k-points, bands at 4 k-points): 14 s on 16 vCPUs (AMD EPYC).", "Our DFT code, r²SCAN DFPT Γ-point phonons, permittivity and Born charges with their ground state (20 atoms, 32 k-points, further k-points of its own for the field's response): 1.8 min on 16 vCPUs (AMD EPYC).", "Our DFT code, r²SCAN DFPT Γ-point phonons with their ground state (20 atoms, 140 k-points): 4.0 min on 16 vCPUs (AMD EPYC).", "pydefect, finite-size charge corrections, 38 runs: 1 to 5 s each on 4 vCPUs (AMD EPYC), summing to 87 s.", "Its runs, timed or not, include those on the perfect crystal, and any on an element, but not those behind its hull of competing phases."]}}